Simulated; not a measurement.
{"formula": "Zn2GaPN4", "space_group": "I-4", "property": "second-order optical susceptibility", "method": {"name": "r²SCAN perturbation theory to third order, for the electrons at low frequency with the ions held", "program": "The DFT code, with our own scripts for the figures over directions", "known_error": "In our tests on 17 crystals with gaps over 1.5 eV in r²SCAN, a main entry was typically 15% from the one measured with infrared light and at worst 3 times it, in NaNO₂, and small entries were far rougher."}, "notes": ["The response has local fields but no excitons, and keeps r²SCAN's own gap, which is about 2.9 eV on its k-mesh, though a mesh can miss the band edges.", "d is half of χ⁽²⁾, in Voigt's notation with x, y and z along a, b and c. Symmetry, and Kleinman's at low frequency, gives the entries that aren't listed, and all change sign in the inverted crystal.", "A powder's d is Kurtz and Perry's root mean square over orientations, which ignores phase matching. The largest d is a size, without its sign.", "The remaining notes are on the crystal's structure and ground state.", "The gap in r²SCAN is typically 20 to 30% too narrow, by our tests."], "caution": "The crystal's structure or ground state is in some doubt; see the notes after the results.", "structure": {"cell": {"a": 4.471, "c": 8.479}, "sites": [["Zn", "2a", 0, 0, 0], ["Zn", "2c", 0, 0.5, 0.25], ["Ga", "2b", 0, 0, 0.5], ["P", "2d", 0, 0.5, 0.75], ["N", "8g", 0.2047, 0.2784, 0.6363]], "relaxed_in": "r²SCAN", "starting_structure": "a calculated one from the Alexandria database"}, "values": {"powder_d_pm_per_V": 4.13, "largest_d_with_pump_and_harmonic_polarised_alike_pm_per_V": 5.64, "light_polarised_for_that_d": "at θ = 55° from z and φ = −40° from x", "d_pm_per_V": {"d14": 4.83, "d31": -0.78}, "refractive_indices_for_light_polarised": {"across c": 2.269, "along c": 2.257}, "miller_ratio_pm_per_V": 0.059}, "ground_state": {"method": "r²SCAN", "program": "dft", "energy_above_hull_meV_per_atom": 12, "magnetic_order": "none"}, "notes_on_the_results": {"notes": ["Miller's ratio is the powder's d over the cube of the mean linear susceptibility. The run bounds its own numerical error at 0.03 pm/V in an entry of d.", "The remaining notes are on the crystal's structure and ground state.", "The crystal lies 12 meV per atom above another structure of this formula, one from our own calculations in space group Pc."]}, "run_times": {"this_property": ["r²SCAN DFPT Raman tensors and χ⁽²⁾ with their ground state (8 atoms, 4×4×4 k-mesh, 640-point k-mesh for the field's response in a reduced basis): 26 min on 16 vCPUs (Intel Xeon)."]}}